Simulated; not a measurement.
{"series": "Metals through monolayer 1H-WSe₂ with one Se vacancy in the upper face", "what_changes": "the metal", "about": "These values are gathered from the members' own records, and the series may have further members that aren't given here. A pair of members is compared in the methods that have both. The methods disagree on it if two put it in opposite orders, each by more than any stated margin, and it's otherwise too close to tell if one is within that margin. Signs are counted likewise. A percentage is null where the mean size is within the margin. Agreement between methods doesn't show that they're right.", "quantities": [{"quantity": "the barrier for one neutral atom to pass through, from where it lands on the upper face (0 where it falls into the opening; a low one can hide a deep trap, as it leaves out the energy to get away), in eV", "methods_and_checks": ["Plane-wave PAW DFT in our DFT code, on a neutral, free-standing sheet. r²SCAN+rVV10 (in TaS₂ and NbS₂, rev-vdW-DF2) relaxed the minima and paths, which the learned potential PET-MAD-S 1.6 proposed, and the other functionals are single points at its structures. The barriers are unchecked, as we found no measured one for a metal's passage through a known opening. Against related measurements, mostly on supported sheets or bulk crystals, r²SCAN+rVV10 missed two of our marks. Taking a top under the free atom's energy plus 0.3 eV as passable, it gave 4 of 5 reported outcomes (3 of them inferred with DFT's help), but not the only one that was blocked, Au at bilayer silica. For K on graphene it gave a binding 46% (0.46 eV) stronger, and a height just over 7% lower, than those on graphite, against marks of 25% and 7%. It met our marks on 6 bond lengths in graphene's holes (1.2% off on average; 4 are EXAFS fits of N-doped carbon powders) and on adatoms' sites and magnetism (5 of 6 right, but not Co's site). The search can miss a lower path or minimum. A second one, with other random starts and twice the effort, moved 5 of 58 random cases' barriers by over 0.1 eV: one down by 0.4 eV (53%), and four up by 8 to 14%. Another learned potential led DFT to a barrier over 0.1 eV lower in 2 of 27 (by 4 to 5%), and to such a deeper minimum in 1 of 28 (by 7% of its binding). Cells about twice as large moved 10 barriers by 0.05 eV on average (1.5% of their mean, but 45% of the smallest), and their binding energies by up to 7%, though the cases that depend most on the k-mesh weren't among them. In 4 cases VASP, on the same structures, differed by up to 0.02 eV in the barrier (at most 8%) and up to 0.13 eV in the binding energy (29% of that one)."], "members": [{"member": "Li", "note": "The path crosses the sheet about 3.7 Å from the defect's middle, and so beside the opening.", "r²SCAN+rVV10": 3.83, "HSE06+rVV10": 3.82, "rev-vdW-DF2": 3.73, "RPBE": 3.78}, {"member": "Na", "r²SCAN+rVV10": 6.28, "HSE06+rVV10": 6.28, "rev-vdW-DF2": 6.15, "RPBE": 6.32}, {"member": "Mg", "note": "The top is a crossing of two electronic states, and not a smooth saddle. Other functionals would put that crossing elsewhere, so their single points there are probably too low.", "r²SCAN+rVV10": 4.47, "HSE06+rVV10": 4.55, "rev-vdW-DF2": 4.49, "RPBE": 4.61}, {"member": "Al", "note": "In r²SCAN+rVV10 the cell's moment is 3 μB at the upper landing and 1 at the top, so the barrier assumes that the spin changes freely on the way.", "r²SCAN+rVV10": 3.26, "HSE06+rVV10": 3.43, "rev-vdW-DF2": 3.17, "RPBE": 3.24}, {"member": "K", "r²SCAN+rVV10": 8.59, "HSE06+rVV10": 8.48, "rev-vdW-DF2": 8.28, "RPBE": 8.67}, {"member": "Ca", "r²SCAN+rVV10": 6.19, "HSE06+rVV10": 6.12, "rev-vdW-DF2": 5.94, "RPBE": 6.21}, {"member": "Sc", "r²SCAN+rVV10": 4.34, "HSE06+rVV10": 4.25, "rev-vdW-DF2": 4.28, "RPBE": 4.46}, {"member": "Ti", "note": "On the way from below the atom meets a trap, out of which it has to climb about 1.2 eV in r²SCAN+rVV10, more than the barrier from that side.", "r²SCAN+rVV10": 3.71, "HSE06+rVV10": 3.78, "rev-vdW-DF2": 3.6, "RPBE": 3.73}, {"member": "V", "note": "On the way from below the atom meets a trap, out of which it has to climb about 1.7 eV in r²SCAN+rVV10, more than the barrier from that side.", "r²SCAN+rVV10": 2.97, "HSE06+rVV10": 3.3, "rev-vdW-DF2": 2.66, "RPBE": 2.89}, {"member": "Cr", "note": "In r²SCAN+rVV10 the cell's moment is 4 μB at the upper landing and 2 at the top, so the barrier assumes that the spin changes freely on the way.", "r²SCAN+rVV10": 3.11, "HSE06+rVV10": 3.77, "rev-vdW-DF2": 2.55, "RPBE": 2.83}, {"member": "Mn", "note": "In r²SCAN+rVV10 the cell's moment is 3 μB at the upper landing and 1 at the top, so the barrier assumes that the spin changes freely on the way.", "r²SCAN+rVV10": 3.63, "HSE06+rVV10": 4.48, "rev-vdW-DF2": 2.79, "RPBE": 3.2}, {"member": "Fe", "note": "In r²SCAN+rVV10 the cell's moment is 4 μB at the upper landing and 2 at the top, so the barrier assumes that the spin changes freely on the way.", "r²SCAN+rVV10": 3.07, "HSE06+rVV10": 3.42, "rev-vdW-DF2": 2.78, "RPBE": 2.81}, {"member": "Co", "r²SCAN+rVV10": 2.84, "HSE06+rVV10": 3.25, "rev-vdW-DF2": 2.65, "RPBE": 2.68}, {"member": "Ni", "note": "The path crosses the sheet about 3.7 Å from the defect's middle, and so beside the opening.", "r²SCAN+rVV10": 2.89, "HSE06+rVV10": 3.05, "rev-vdW-DF2": 2.94, "RPBE": 3.13}, {"member": "Cu", "note": "The path crosses the sheet about 3.6 Å from the defect's middle, and so beside the opening.", "r²SCAN+rVV10": 3.59, "HSE06+rVV10": 3.99, "rev-vdW-DF2": 3.64, "RPBE": 3.85}, {"member": "Zn", "note": "A trap lies on the path, out of which the atom has to climb about 4.0 eV in r²SCAN+rVV10, more than the barrier from above.", "r²SCAN+rVV10": 3.49, "HSE06+rVV10": 3.61, "rev-vdW-DF2": 4.01, "RPBE": 4.38}, {"member": "Ga", "note": "In r²SCAN+rVV10 the cell's moment is 3 μB at the upper landing and 1 at the top, so the barrier assumes that the spin changes freely on the way.", "r²SCAN+rVV10": 4.05, "HSE06+rVV10": 4.24, "rev-vdW-DF2": 3.92, "RPBE": 4.0}, {"member": "Nb", "note": "On the way from below the atom meets a trap, out of which it has to climb about 2.0 eV in r²SCAN+rVV10, more than the barrier from that side. In r²SCAN+rVV10 the cell's moment is 1 μB at the upper landing and 3 at the top, so the barrier assumes that the spin changes freely on the way. The top is a crossing of two electronic states, and not a smooth saddle. Other functionals would put that crossing elsewhere, so their single points there are probably too low.", "r²SCAN+rVV10": 4.03, "HSE06+rVV10": 4.11, "rev-vdW-DF2": 3.95, "RPBE": 3.76}, {"member": "Mo", "note": "On the way from below the atom meets a trap, out of which it has to climb about 2.2 eV in r²SCAN+rVV10, more than the barrier from that side. The top is a crossing of two electronic states, and not a smooth saddle. Other functionals would put that crossing elsewhere, so their single points there are probably too low.", "r²SCAN+rVV10": 3.78, "HSE06+rVV10": 3.9, "rev-vdW-DF2": 3.65, "RPBE": 3.5}, {"member": "Ru", "note": "On the way from below the atom meets a trap, out of which it has to climb about 2.0 eV in r²SCAN+rVV10, more than the barrier from that side. In r²SCAN+rVV10 the cell's moment is 2 μB at the upper landing and 0 at the top, so the barrier assumes that the spin changes freely on the way.", "r²SCAN+rVV10": 3.71, "HSE06+rVV10": 4.1, "rev-vdW-DF2": 3.2, "RPBE": 3.4}, {"member": "Pd", "r²SCAN+rVV10": 5.26, "HSE06+rVV10": 5.52, "rev-vdW-DF2": 5.1, "RPBE": 5.22}, {"member": "Ag", "r²SCAN+rVV10": 5.61, "HSE06+rVV10": 5.89, "rev-vdW-DF2": 5.42, "RPBE": 5.46}, {"member": "Cd", "r²SCAN+rVV10": 5.25, "HSE06+rVV10": 5.39, "rev-vdW-DF2": 5.2, "RPBE": 5.18}, {"member": "In", "r²SCAN+rVV10": 6.06, "HSE06+rVV10": 6.12, "rev-vdW-DF2": 6.09, "RPBE": 6.15}, {"member": "Sn", "note": "In r²SCAN+rVV10 the cell's moment is 2 μB at the upper landing and 0 at the top, so the barrier assumes that the spin changes freely on the way.", "r²SCAN+rVV10": 6.36, "HSE06+rVV10": 6.39, "rev-vdW-DF2": 6.24, "RPBE": 6.29}, {"member": "Sb", "r²SCAN+rVV10": 6.31, "HSE06+rVV10": 6.46, "rev-vdW-DF2": 6.27, "RPBE": 6.29}, {"member": "Cs", "r²SCAN+rVV10": 10.61, "HSE06+rVV10": 10.17, "rev-vdW-DF2": 10.22, "RPBE": 10.67}, {"member": "Hf", "note": "On the way from below the atom meets a trap, out of which it has to climb about 3.2 eV in r²SCAN+rVV10, more than the barrier from that side. In r²SCAN+rVV10 the cell's moment is 0 μB at the upper landing and 2 at the top, so the barrier assumes that the spin changes freely on the way. In r²SCAN+rVV10 the opening holds the atom 4.8 eV more tightly than the perfect sheet does, so getting away costs more than passing.", "r²SCAN+rVV10": 4.54, "HSE06+rVV10": 4.86, "rev-vdW-DF2": 4.47, "RPBE": 4.3}, {"member": "Ta", "note": "On the way from below the atom meets a trap, out of which it has to climb about 2.6 eV in r²SCAN+rVV10, more than the barrier from that side. In r²SCAN+rVV10 the cell's moment is 1 μB at the upper landing and 3 at the top, so the barrier assumes that the spin changes freely on the way.", "r²SCAN+rVV10": 4.37, "HSE06+rVV10": 4.51, "rev-vdW-DF2": 4.68, "RPBE": 4.25}, {"member": "W", "note": "On the way from below the atom meets a trap, out of which it has to climb about 1.0 eV in r²SCAN+rVV10, more than the barrier from that side. In r²SCAN+rVV10 the cell's moment is 2 μB at the upper landing and 4 at the top, so the barrier assumes that the spin changes freely on the way.", "r²SCAN+rVV10": 3.88, "HSE06+rVV10": 4.0, "rev-vdW-DF2": 3.9, "RPBE": 3.64}, {"member": "Re", "note": "On the way from below the atom meets a trap, out of which it has to climb about 1.8 eV in r²SCAN+rVV10, more than the barrier from that side. In r²SCAN+rVV10 the cell's moment is 3 μB at the upper landing and 1 at the top, so the barrier assumes that the spin changes freely on the way.", "r²SCAN+rVV10": 2.5, "HSE06+rVV10": 2.5, "rev-vdW-DF2": 2.25, "RPBE": 2.48}, {"member": "Ir", "note": "On the way from below the atom meets a trap, out of which it has to climb about 0.9 eV in r²SCAN+rVV10, more than the barrier from that side.", "r²SCAN+rVV10": 3.48, "HSE06+rVV10": 3.6, "rev-vdW-DF2": 3.35, "RPBE": 3.16}, {"member": "Pt", "r²SCAN+rVV10": 5.01, "HSE06+rVV10": 5.11, "rev-vdW-DF2": 4.97, "RPBE": 5.24}, {"member": "Au", "r²SCAN+rVV10": 5.67, "HSE06+rVV10": 5.89, "rev-vdW-DF2": 5.44, "RPBE": 5.35}, {"member": "Pb", "r²SCAN+rVV10": 7.19, "HSE06+rVV10": 7.15, "rev-vdW-DF2": 6.99, "RPBE": 7.07}, {"member": "Bi", "r²SCAN+rVV10": 7.69, "HSE06+rVV10": 7.68, "rev-vdW-DF2": 7.41, "RPBE": 7.4}], "agreement": {"margin": 0.1, "all methods": {"on_each_member's_sign": {"agree": 36, "disagree": 0}, "on_each_pair's_order": {"agree": 543, "disagree": 48, "too_close_to_tell": 39}}, "HSE06+rVV10 against r²SCAN+rVV10": {"on_each_member's_sign": {"agree": 36, "disagree": 0}, "on_each_pair's_order": {"agree": 580, "disagree": 12, "too_close_to_tell": 38}, "mean_difference": 0.154, "mean_absolute_difference_as_percent_of_the_mean_size": 4.1, "mean_absolute_difference_in_changes_between_members_as_percent_of_their_mean_size": 12.4}, "rev-vdW-DF2 against r²SCAN+rVV10": {"on_each_member's_sign": {"agree": 36, "disagree": 0}, "on_each_pair's_order": {"agree": 577, "disagree": 16, "too_close_to_tell": 37}, "mean_difference": -0.146, "mean_absolute_difference_as_percent_of_the_mean_size": 4.2, "mean_absolute_difference_in_changes_between_members_as_percent_of_their_mean_size": 12.4}, "RPBE against r²SCAN+rVV10": {"on_each_member's_sign": {"agree": 36, "disagree": 0}, "on_each_pair's_order": {"agree": 569, "disagree": 16, "too_close_to_tell": 45}, "mean_difference": -0.0561, "mean_absolute_difference_as_percent_of_the_mean_size": 3.7, "mean_absolute_difference_in_changes_between_members_as_percent_of_their_mean_size": 12.9}}}, {"quantity": "the atom's binding energy in the deepest minimum that was found at the opening with the sheet's atoms in their places, from the free atom (positive where it binds), in eV", "methods_and_checks": ["Plane-wave PAW DFT in our DFT code, on a neutral, free-standing sheet. r²SCAN+rVV10 (in TaS₂ and NbS₂, rev-vdW-DF2) relaxed the minima and paths, which the learned potential PET-MAD-S 1.6 proposed, and the other functionals are single points at its structures. The barriers are unchecked, as we found no measured one for a metal's passage through a known opening. Against related measurements, mostly on supported sheets or bulk crystals, r²SCAN+rVV10 missed two of our marks. Taking a top under the free atom's energy plus 0.3 eV as passable, it gave 4 of 5 reported outcomes (3 of them inferred with DFT's help), but not the only one that was blocked, Au at bilayer silica. For K on graphene it gave a binding 46% (0.46 eV) stronger, and a height just over 7% lower, than those on graphite, against marks of 25% and 7%. It met our marks on 6 bond lengths in graphene's holes (1.2% off on average; 4 are EXAFS fits of N-doped carbon powders) and on adatoms' sites and magnetism (5 of 6 right, but not Co's site). The search can miss a lower path or minimum. A second one, with other random starts and twice the effort, moved 5 of 58 random cases' barriers by over 0.1 eV: one down by 0.4 eV (53%), and four up by 8 to 14%. Another learned potential led DFT to a barrier over 0.1 eV lower in 2 of 27 (by 4 to 5%), and to such a deeper minimum in 1 of 28 (by 7% of its binding). Cells about twice as large moved 10 barriers by 0.05 eV on average (1.5% of their mean, but 45% of the smallest), and their binding energies by up to 7%, though the cases that depend most on the k-mesh weren't among them. In 4 cases VASP, on the same structures, differed by up to 0.02 eV in the barrier (at most 8%) and up to 0.13 eV in the binding energy (29% of that one)."], "members": [{"member": "Li", "note": "The path crosses the sheet about 3.7 Å from the defect's middle, and so beside the opening.", "r²SCAN+rVV10": 2.35, "HSE06+rVV10": 2.44, "rev-vdW-DF2": 2.15, "RPBE": 1.92}, {"member": "Na", "r²SCAN+rVV10": 2.05, "HSE06+rVV10": 2.08, "rev-vdW-DF2": 1.72, "RPBE": 1.46}, {"member": "Mg", "note": "The top is a crossing of two electronic states, and not a smooth saddle. Other functionals would put that crossing elsewhere, so their single points there are probably too low.", "r²SCAN+rVV10": 1.5, "HSE06+rVV10": 1.64, "rev-vdW-DF2": 0.95, "RPBE": 0.62}, {"member": "Al", "r²SCAN+rVV10": 2.83, "HSE06+rVV10": 3.05, "rev-vdW-DF2": 2.41, "RPBE": 1.96}, {"member": "K", "r²SCAN+rVV10": 2.44, "HSE06+rVV10": 2.45, "rev-vdW-DF2": 2.07, "RPBE": 1.66}, {"member": "Ca", "r²SCAN+rVV10": 3.5, "HSE06+rVV10": 3.38, "rev-vdW-DF2": 2.87, "RPBE": 2.33}, {"member": "Sc", "r²SCAN+rVV10": 4.89, "HSE06+rVV10": 4.77, "rev-vdW-DF2": 4.67, "RPBE": 3.97}, {"member": "Ti", "r²SCAN+rVV10": 4.94, "HSE06+rVV10": 4.85, "rev-vdW-DF2": 5.3, "RPBE": 4.52}, {"member": "V", "r²SCAN+rVV10": 3.91, "HSE06+rVV10": 3.7, "rev-vdW-DF2": 4.16, "RPBE": 3.42}, {"member": "Cr", "r²SCAN+rVV10": 2.7, "HSE06+rVV10": 2.73, "rev-vdW-DF2": 2.72, "RPBE": 2.11}, {"member": "Mn", "r²SCAN+rVV10": 3.31, "HSE06+rVV10": 3.01, "rev-vdW-DF2": 3.26, "RPBE": 2.66}, {"member": "Fe", "r²SCAN+rVV10": 3.73, "HSE06+rVV10": 3.28, "rev-vdW-DF2": 3.69, "RPBE": 2.96}, {"member": "Co", "r²SCAN+rVV10": 3.83, "HSE06+rVV10": 3.23, "rev-vdW-DF2": 4.02, "RPBE": 3.19}, {"member": "Ni", "note": "The path crosses the sheet about 3.7 Å from the defect's middle, and so beside the opening.", "r²SCAN+rVV10": 4.34, "HSE06+rVV10": 3.6, "rev-vdW-DF2": 4.52, "RPBE": 3.68}, {"member": "Cu", "note": "The path crosses the sheet about 3.6 Å from the defect's middle, and so beside the opening.", "r²SCAN+rVV10": 3.26, "HSE06+rVV10": 2.98, "rev-vdW-DF2": 2.82, "RPBE": 2.17}, {"member": "Zn", "r²SCAN+rVV10": 0.89, "HSE06+rVV10": 1.06, "rev-vdW-DF2": 0.3, "RPBE": -0.25}, {"member": "Ga", "r²SCAN+rVV10": 2.35, "HSE06+rVV10": 2.55, "rev-vdW-DF2": 1.87, "RPBE": 1.27}, {"member": "Nb", "note": "The top is a crossing of two electronic states, and not a smooth saddle. Other functionals would put that crossing elsewhere, so their single points there are probably too low.", "r²SCAN+rVV10": 5.35, "HSE06+rVV10": 5.57, "rev-vdW-DF2": 5.71, "RPBE": 4.66}, {"member": "Mo", "note": "The top is a crossing of two electronic states, and not a smooth saddle. Other functionals would put that crossing elsewhere, so their single points there are probably too low.", "r²SCAN+rVV10": 3.66, "HSE06+rVV10": 3.83, "rev-vdW-DF2": 4.21, "RPBE": 3.11}, {"member": "Ru", "r²SCAN+rVV10": 4.98, "HSE06+rVV10": 4.79, "rev-vdW-DF2": 5.12, "RPBE": 4.06}, {"member": "Pd", "r²SCAN+rVV10": 4.67, "HSE06+rVV10": 4.28, "rev-vdW-DF2": 4.28, "RPBE": 3.29}, {"member": "Ag", "r²SCAN+rVV10": 2.46, "HSE06+rVV10": 2.47, "rev-vdW-DF2": 2.08, "RPBE": 1.26}, {"member": "Cd", "r²SCAN+rVV10": 0.41, "HSE06+rVV10": 0.67, "rev-vdW-DF2": -0.17, "RPBE": -0.86}, {"member": "In", "r²SCAN+rVV10": 2.31, "HSE06+rVV10": 2.5, "rev-vdW-DF2": 2.13, "RPBE": 1.44}, {"member": "Sn", "r²SCAN+rVV10": 3.22, "HSE06+rVV10": 3.55, "rev-vdW-DF2": 3.08, "RPBE": 2.24}, {"member": "Sb", "r²SCAN+rVV10": 3.3, "HSE06+rVV10": 3.75, "rev-vdW-DF2": 3.36, "RPBE": 2.35}, {"member": "Cs", "r²SCAN+rVV10": 2.68, "HSE06+rVV10": 2.73, "rev-vdW-DF2": 2.29, "RPBE": 1.73}, {"member": "Hf", "r²SCAN+rVV10": 6.54, "HSE06+rVV10": 6.74, "rev-vdW-DF2": 6.26, "RPBE": 5.37}, {"member": "Ta", "r²SCAN+rVV10": 6.14, "HSE06+rVV10": 6.24, "rev-vdW-DF2": 6.06, "RPBE": 5.09}, {"member": "W", "r²SCAN+rVV10": 4.79, "HSE06+rVV10": 4.94, "rev-vdW-DF2": 5.2, "RPBE": 4.0}, {"member": "Re", "r²SCAN+rVV10": 4.93, "HSE06+rVV10": 4.83, "rev-vdW-DF2": 4.81, "RPBE": 3.78}, {"member": "Ir", "r²SCAN+rVV10": 5.9, "HSE06+rVV10": 5.8, "rev-vdW-DF2": 6.07, "RPBE": 4.81}, {"member": "Pt", "r²SCAN+rVV10": 6.1, "HSE06+rVV10": 5.95, "rev-vdW-DF2": 5.93, "RPBE": 4.77}, {"member": "Au", "r²SCAN+rVV10": 3.2, "HSE06+rVV10": 3.17, "rev-vdW-DF2": 2.82, "RPBE": 1.79}, {"member": "Pb", "r²SCAN+rVV10": 3.03, "HSE06+rVV10": 3.38, "rev-vdW-DF2": 2.91, "RPBE": 2.02}, {"member": "Bi", "r²SCAN+rVV10": 2.84, "HSE06+rVV10": 3.38, "rev-vdW-DF2": 2.99, "RPBE": 1.92}], "agreement": {"margin": 0.1, "all methods": {"on_each_member's_sign": {"agree": 34, "disagree": 2}, "on_each_pair's_order": {"agree": 534, "disagree": 42, "too_close_to_tell": 54}}, "HSE06+rVV10 against r²SCAN+rVV10": {"on_each_member's_sign": {"agree": 36, "disagree": 0}, "on_each_pair's_order": {"agree": 562, "disagree": 22, "too_close_to_tell": 46}, "mean_difference": 0.00111, "mean_absolute_difference_as_percent_of_the_mean_size": 6.0, "mean_absolute_difference_in_changes_between_members_as_percent_of_their_mean_size": 18.6}, "rev-vdW-DF2 against r²SCAN+rVV10": {"on_each_member's_sign": {"agree": 35, "disagree": 1}, "on_each_pair's_order": {"agree": 574, "disagree": 11, "too_close_to_tell": 45}, "mean_difference": -0.13, "mean_absolute_difference_as_percent_of_the_mean_size": 8.0, "mean_absolute_difference_in_changes_between_members_as_percent_of_their_mean_size": 21.6}, "RPBE against r²SCAN+rVV10": {"on_each_member's_sign": {"agree": 34, "disagree": 2}, "on_each_pair's_order": {"agree": 568, "disagree": 16, "too_close_to_tell": 46}, "mean_difference": -0.913, "mean_absolute_difference_as_percent_of_the_mean_size": 25.4, "mean_absolute_difference_in_changes_between_members_as_percent_of_their_mean_size": 18.6}}}]}